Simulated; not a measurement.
{"film": "Mo3Si", "face": "Mo₃Si(110)", "precursor": "MoOCl4", "co_reactants": ["SiH3N(CH3)2"], "about": "A calculated cycle of thermal atomic layer deposition (ALD), in growth on one face of the film itself, so it says nothing of nucleation on another material. Its values are calculated, and use a measurement only where they say so. The precursor and the process may never have been tried, and volatility wasn't calculated. * marks an adsorbed species, (g) a gas and (s) a solid. Formulas show which atoms are joined, and no multiple bonds.", "caveat": "In rev-vdW-DF2's tests of this slab with Cl, CO and an adatom, a finer k-mesh than the energies' moved an energy of adsorption by up to 0.008 eV (0.5%), a wider cell (where the site was the same) by 0.005 eV (0.3%), and more held layers by 0.05 eV (3.1%), where the percentages are of those energies' mean size.", "series": ["Thermal ALD on Mo₃Si(110) with SiH3N(CH3)2, in which the metal's precursor changes", "Thermal ALD on Mo₃Si(110) from MoOCl4, in which the co-reactant changes", "Thermal ALD from MoOCl4 and SiH3N(CH3)2, in which the film or its face changes"], "conditions": "MoOCl4 at 10 Pa for 2 s, then SiH3N(CH3)2 at 100 Pa for 10 s, each followed by 5 s in vacuum.", "method": {"slab": "The slab was cut from the crystal at rev-vdW-DF2's lattice (a = 4.891 Å), and is 6.7 Å thick, with its lowest 44% of atoms held and Si outermost. In rev-vdW-DF2 it had the lowest surface energy of 15 endings of 5 low-index faces that aren't polar, each in its smallest cell, at chemical potentials midway between those of the film's equilibria with its two neighbouring solids.", "dft": "Plane-wave PAW DFT in our DFT code. Each adsorbed fragment and each step was calculated alone on a slab about 11 to 14 Å wide. Learned potentials proposed poses and paths, and rev-vdW-DF2 gave the structures and the adsorbates' harmonic vibrations. r²SCAN+rVV10, optB88-vdW and RPBE are single points on those. optB88-vdW is close kin to rev-vdW-DF2, so their agreement shows little. RPBE has no dispersion, and can leave a molecule unbound on those structures, which acts as a false barrier to its landing, so its kinetics means little for bulky precursors.", "network": "The steps were listed by rule: the loss of each ligand, the scissions of small fragments, chosen transfers of H and of ligands, and the ways to volatile products. A step outside that list may be faster. A metal complex or silane that any of our cycles doses is taken only in the pose in which it lands, even where a step makes it on the face. Some have a form that is lower by 0.2 to about 2 eV, so such a step can be far too slow. A larger ligand breaks down only by the one or two routes that a rough search with the learned potential PET-MAD found easiest, and takes H in one order. That choice matters: for one Ru precursor, adding other cycles' carbon fragments cut the growth 7 to 600 times, and the precursor's own deposition thousands of times.", "rates": "Harmonic transition-state theory, on the adsorbates' own modes less a saddle's lowest, with those under 50 cm⁻¹ raised to that, and ideal gases with their full entropy. There's no tunnelling, and equivalent paths count once. Diffusion and a molecule's landing in its adsorbed state are assumed to have no barrier. An atom joins or leaves a solid, with no barrier, as a bare adatom. On a flat face a lone one usually lies well above the solid, so the last ligand may leave more easily at a real step or island. A metal atom can also do so with one of the face's O, as at a kink, and in a further run with one halogen. Either can give etching, which may or may not be real. Where DFT's layers of a compound film's own elements, or of Al or Zn, gather into islands, atoms also pass straight between those and the solids, which can speed etching as well as growth, though a step's values are a lone adatom's. Other atoms first have to leave theirs.", "simulation": "Our own mean-field rate equations, with 15 sites a nm² and nothing fitted to measurements, ran from the clean face for up to 100 cycles. Residues can go on building up for thousands, so even a growth that isn't marked as still changing may later fall, or stop. By-products never return, one with a metal, Si or B but no C or H leaves no faster than its vapour pressure in that functional allows (where it isn't also a reactant, and the calculated solids and 100 Pa of O2 can make it up; RPBE's is often many powers of ten above the others', and can give false etching), and the face keeps its structure. In a cycle, residues stay on top and block the face, and a solid that their chemical potentials favour is only noted. The precursor was also run by itself, on the steps that all its cycles on this face share, and once more with its metal's carbides, nitrides, oxides and phosphides free to grow and one atomic layer of the film within reach. Any carbon of its own can also become graphite, with no barrier, in a third such run, and in no other. In those three its own O, and its N except on a nitride, are crowded as its other fragments are. No other solid has a surface of its own, so the model can miss the growth of an oxide that ends a real window. The cycles ended sooner only where they repeated exactly, or were very slow to integrate. Any others are marked as still changing if their deposit varied by over 5% plus 0.005 atoms a nm² in the last 30, unless they swing. A swing's mean can depend on the time steps. The metal and each calculated compound of the film's two elements can grow, with no barrier to nucleation or to mixing, though a bare metal atom reaches a compound only through its pure solid, and one atomic layer of the earlier film can react in each cycle, or in the whole of a reactant's run by itself. Many windows rest on that depth. Si or B that nothing takes up stays adsorbed, so its dose limits itself by assumption. Bare foreign adatoms that are under 1e-20 a site name no solid, unless the face also holds islands of them, or bare carbon chains.", "crowding": "A fragment's binding weakens as in DFT's layers of it, or of one with the same two or more atoms other than H, and steeply beyond the densest, which a small cell can make too sharp for a large ligand. Any other, and NH3, is raised by the layer's spreading pressure times its van der Waals footprint, and if it's volatile by at most its binding. Any attraction in DFT's layers is left out, unless single atoms gather into islands. A gas with a calculated vapour pressure counts as volatile above 1e-4 Pa, a sharp switch that can itself start or stop the growth. Only this cycle's own layers lend their curves, so another cycle on this face may crowd the same fragment differently. A molecule that may lie on top of the layer takes almost no room, so one that evaporates slowly can pile up past a layer. A metal complex's saddle is raised as its reactants are, and any other by the mean of its two sides. There are no hydrogen bonds between unlike species, so NH3 and H2O are hindered too much. In 5678 of our rev-vdW-DF2 calculations of a fragment or a saddle in a layer of another, made after this rule was chosen, the mean rise was 0.52 eV, and 0.80 eV by this rule, whose mean error was 0.50 eV (77% of the rises' mean size). 40% of those layers were of O, CO, Cl or F, and 75% on pure metals. A full layer can jam, since a step's products need their whole size in it, which can give a false lack of growth. Growth can be very sensitive to those sizes: making one residue 7% smaller cut one cycle's a hundredfold, and giving fragments that differ only in H their own sizes, in place of one, moved some onsets by over 200 K, in several functionals alike. The model also assumes that H crowds only H, that bare metal atoms crowd only each other, that a co-reactant's own O, N, halogen, Si, B, Al or Zn species crowd only each other (but for O beside a halide or oxide precursor), and that all the rest crowd each other. In DFT's layers those groups do crowd each other. The assumption stands in for a real layer's defects and for reactions on top of it, so the groups' amounts can add up to more than a real face holds. One further run has a single group. Where a layer was calculated in two cells, and its lone fragment binds more strongly in the wider one than in the narrower, that gain is left out, as is any smaller repulsion."}, "checks_against_measurements": ["This model missed our pass mark against published processes (70% of each outcome right, and temperatures within 50 K, better than guessing their median and 75% in order). So did an earlier version, whose cases guided its changes. It ran at its own doses, on flat faces, and is fitted to no case, but wasn't built blind to any. Growth counted, self-limited or not, at any temperature that the paper tried, unless one foreign solid stayed favoured. The figures are rev-vdW-DF2's. Its new cases are too few for a pass. Of 6 processes that grew the metal, it grew it in 3, but all of those are just old cases with one more dose. In 6 that grew an oxide or a nitride, it grew no metal, but nothing else either. For 7 precursors, its temperatures of decomposition were a mean 219 K from the published ones (42% of the absolute temperature; +162 K with its sign), or 120 K (23%; +40 K) if their carbon can become graphite, against 85 K for guessing their median. Many of the published ones are only upper bounds, and one is disputed. On the old cases, which are no test of the changes, it grew the metal in 19 of the 24 that did (RPBE in 4, and rev-vdW-DF2 in 2 if every adsorbate crowds every other), and wrongly in 3 of the 11 that didn't. It was off by 78 K (16%; +58 K) in 18 lowest reported temperatures of growth, against 47 K for guessing, and by 267 K (50%; +255 K) in 8 of decomposition, or 126 K (24%; +37 K) with graphite, against 86 K. Temperatures outside 50 to 650 °C count as those ends, and without graphite 9 of the 15 precursors didn't decompose below 650 °C. Most of the processes that grew the metal burn the ligands of Ru, Rh or Ir, and none confirms the model's growth from a chloride, or of a silicide or an aluminide.", "Against the tabulated enthalpies of 26 whole reactions of 12 precursors (halides, carbonyls and RuO₄), for each molecule of precursor, the mean absolute error was 1.57 eV (47% of the mean size) in rev-vdW-DF2, 1.59 (47%) in r²SCAN+rVV10, 1.94 (57%) in optB88-vdW and 1.76 (52%) in RPBE. Every one was too far uphill in every method, so the methods' spread doesn't show this error. VASP repeated three of them in all but RPBE, and was a further 0.05 to 0.36 eV uphill (2% to 13% of the error). In rev-vdW-DF2, 93 differences between them of over 0.3 eV (5.1 on average) were 15% off, and 95% had the right sign. So rev-vdW-DF2 missed our pass mark (0.5 eV and 15%). For 3 that burn two precursors' ligands, the mean absolute error was 5.53 eV (8.9% of the mean size) in rev-vdW-DF2, 4.46 (7.1%) in r²SCAN+rVV10, 5.67 (9.1%) in optB88-vdW and 4.88 (7.8%) in RPBE. So rev-vdW-DF2 missed our pass mark (the same).", "Against 15 barriers of small molecules on Ru, Rh, Ir and NiAl, derived from measurements (three are those of functionals that match molecular beams, one of them RPBE), the mean absolute error was 0.41 eV (46% of the mean size) in rev-vdW-DF2, 0.50 (55%) in r²SCAN+rVV10, 0.35 (39%) in optB88-vdW and 0.16 (18%) in RPBE. On average rev-vdW-DF2 put the 7 from the gas 0.56 eV (77%) too low, the 5 splittings on the surface 0.29 eV (31%) too low and the 3 recombinations 0.28 eV (22%) too high. In rev-vdW-DF2, 29 differences between them of over 0.2 eV (0.87 on average) were 58% off, and 86% had the right sign. So rev-vdW-DF2 missed our pass mark (0.2 eV and 25%, with differences under 50% off and 85% right in sign). RPBE met it. Trends between faces are barely tested. No measured case had a halogen, a precursor or a large ligand, or was on Mo or a silicide.", "Against 9 binding energies of H, O and small molecules on Ru, Rh and Ir, derived from measurements, the mean absolute error was 0.33 eV (29% of the mean size) in rev-vdW-DF2, 0.49 (43%) in r²SCAN+rVV10, 0.33 (29%) in optB88-vdW and 0.29 (25%) in RPBE. In rev-vdW-DF2, all of them were too strong. RPBE's error is mostly that of NH₃ and two alkanes, which it binds too weakly or not at all. In rev-vdW-DF2, 7 differences between them of over 0.2 eV (0.61 on average) were 25% off, and 100% had the right sign. So rev-vdW-DF2 missed our pass mark (0.2 eV and 25%, with differences under 50% off and 85% right in sign). Trends between faces are barely tested. No measured case had a halogen, a precursor or a large ligand, or was on Mo or a compound."], "this_network": {"fragments": 99, "steps": {"with a saddle": 164, "with no saddle on their lowest proposed path": 4, "with an estimated top": 2, "dropped, since a fragment of theirs falls apart by itself": 1}, "layers": 22}, "how_steps_are_given": "Each functional's list is the reaction energy and the barrier (electronic, in eV), and log10 of the rate constant per second at 200, 300 and 400 °C. All are for the bare face, and count from reactants that lie apart, so crowding changes them. A rate is the constant times each reactant's coverage, and a landing's is for one site at its dose's pressure. The bonds and the prefactor are rev-vdW-DF2's, and the prefactor goes with the electronic barrier at 300 °C. The lists of fastest steps rank only scissions, chosen transfers and desorption, and not additions or most other reverse steps, which may be faster.", "cycle": {"simulation": "rev-vdW-DF2's at 350 °C", "outcome": "self-limited growth, off the film's composition, with solid C favoured; a dose converts or removes nearly all of the main solid within reach, so the amounts may depend on that assumed depth", "its last cycle's balance for each Mo atom, to two figures, without traces but with side reactions, which an endless supply of gas can make huge": "38 MoOCl4(g) + 14 SiH3N(CH3)2(g) → MoSi2(s) + 3.6 MoCl4(g) + 28 MoOCl3(g) + 4.5 MoO2Cl2(g) + 6.7 SiCl4(g) + 13 CH3NCH2(g) + 5.1 SiCl2(g) + 0.25 C2H2(g) + 2.2 Cl2(g) + 0.48 HCN(g) + 28 H2(g)", "doubt": "For its gases to leave at 350 °C, the model's crowding has to weaken their binding: Cl2's by at least 1.8 eV. On a real face they may stay, or react in another way.", "route": "One closed route along that cycle's net flows, for one unit of MoSi2. Others run beside it, so its net reaction needn't be the balance.", "net": {"reaction": "2 MoOCl4(g) + 7/2 SiH3N(CH3)2(g) → MoSi2(s) + MoO2Cl2(g) + 3/2 SiCl4(g) + 7/2 CH3NCH2(g) + 7 H2(g)", "electronic energy, and free energy at 200, 300 and 400 °C with each gas at 1 bar, in eV": {"rev-vdW-DF2": [-0.26, -5.32, -6.2, -7.08], "r²SCAN+rVV10": [-0.04, -5.1, -5.98, -6.87], "optB88-vdW": [0.35, -4.7, -5.58, -6.47], "RPBE": [-0.75, -5.8, -6.68, -7.57]}, "agreement": "The functionals agree on the sign at 300 °C, where they differ by up to 1.10 eV, or 18% of its mean size.", "by_other_methods": {"about": "Enthalpy at 298 K, partly from measurement. The gases and the solid's free atoms are in each method, in Gaussians, with rev-vdW-DF2's vibrations. The atoms condense by their elements' measured enthalpies of sublimation (CRC Handbook, 2000), and a compound forms from its elements in rev-vdW-DF2. It has no spin–orbit coupling, whose lowering of a heavy atom would put deposition further downhill. No rate or simulation uses it. Against the tabulated enthalpies of 12 reductions of gaseous halides and oxides by H₂, the mean absolute error was 0.46 eV (20% of the mean size) in ωB97M-V, 0.55 (23%) in ωB97M(2) and 0.35 (15%) in CCSD(T). So ωB97M-V missed our pass mark (0.5 eV and 15%). On the 26 reactions by which the slabs' methods were checked, the mean absolute error was 0.72 eV (21% of the mean size) in ωB97M-V, 0.85 (25%) in ωB97M(2) and 0.32 (9.4%) in CCSD(T). On the 3 that burn ligands, the mean absolute error was 1.68 eV (2.7% of the mean size) in ωB97M-V, 1.68 (2.7%) in ωB97M(2) and 0.32 (2.1%) in CCSD(T) (on the 1 that gave a value). No scored case had Rh or Ir.", "enthalpy_at_25_°C_eV": {"CCSD(T)": -3.01, "ωB97M-V": -2.88, "ωB97M(2)": -2.15}}}, "doses": [{"dose": "MoOCl4", "sum": "2 MoOCl4(g) + 3/2 Si* → Mo(s) + MoO2Cl2(g) + 3/2 SiCl4(g)", "steps": [{"step": "MoOCl4(g) → MoOCl4*", "times": "2", "rev-vdW-DF2": [-3.48, 0.0, 3.7, 3.7, 3.6], "r²SCAN+rVV10": [-3.67, 0.0, 3.7, 3.7, 3.6], "optB88-vdW": [-3.5, 0.0, 3.7, 3.7, 3.6], "RPBE": [-1.64, 0.0, 3.7, 3.7, 3.6]}, {"step": "MoOCl4* → MoOCl3* + Cl*", "times": "2", "rev-vdW-DF2": [-0.45, 0.08, 11.8, 11.9, 12.1], "r²SCAN+rVV10": [-0.44, 0.06, 12.0, 12.1, 12.2], "optB88-vdW": [-0.39, 0.05, 12.0, 12.1, 12.2], "RPBE": [-0.2, 0.01, 12.5, 12.5, 12.5], "bonds_at_the_saddle": "Mo–Cl 3.22 Å", "log10_prefactor": 12.6}, {"step": "MoOCl3* → MoOCl2* + Cl*", "times": "2", "rev-vdW-DF2": [-0.19, 0.14, 11.7, 11.9, 12.1], "r²SCAN+rVV10": [-0.18, 0.18, 11.3, 11.6, 11.8], "optB88-vdW": [-0.19, 0.12, 11.8, 12.1, 12.2], "RPBE": [-0.49, 0.0, 13.0, 13.1, 13.1], "bonds_at_the_saddle": "Mo–Cl 3.65 Å", "log10_prefactor": 13.1}, {"step": "MoOCl2* → MoOCl* + Cl*", "times": "2", "rev-vdW-DF2": [-0.03, 0.13, 11.4, 11.7, 11.8], "r²SCAN+rVV10": [-0.09, 0.12, 11.5, 11.7, 11.9], "optB88-vdW": [-0.02, 0.14, 11.3, 11.6, 11.8], "RPBE": [-0.2, 0.21, 10.6, 11.0, 11.2], "bonds_at_the_saddle": "Mo–Cl 2.75 Å", "log10_prefactor": 12.8}, {"step": "MoOCl* → MoCl* + O*", "note": "Its lowest proposed path had no saddle. Any further barrier is the height of a pose on that path over the lowest one.", "rev-vdW-DF2": [0.3, 4.1, 5.8, 7.0], "r²SCAN+rVV10": [0.41, 0.95, 3.1, 5.0, 6.3], "optB88-vdW": [0.3, 0.85, 4.3, 5.9, 7.1], "RPBE": [0.29, 0.85, 4.2, 5.9, 7.1], "log10_prefactor": 13.4}, {"step": "MoOCl* + O* → MoO2Cl*", "rev-vdW-DF2": [-0.12, 0.69, 5.5, 6.7, 7.6], "r²SCAN+rVV10": [-0.15, 0.7, 5.3, 6.6, 7.6], "optB88-vdW": [-0.12, 0.68, 5.5, 6.8, 7.7], "RPBE": [-0.18, 0.81, 4.2, 5.7, 6.7], "bonds_at_the_saddle": "Mo–O 2.42 Å", "log10_prefactor": 12.8}, {"step": "MoCl* → Mo* + Cl*", "rev-vdW-DF2": [0.91, 0.98, 1.8, 3.6, 4.9], "r²SCAN+rVV10": [1.0, 1.1, 0.5, 2.6, 4.0], "optB88-vdW": [0.93, 0.98, 1.8, 3.6, 4.9], "RPBE": [1.07, 1.15, 0.0, 2.1, 3.6], "bonds_at_the_saddle": "Mo–Cl 4.04 Å", "log10_prefactor": 12.3}, {"step": "MoO2Cl* + Cl* → MoO2Cl2*", "rev-vdW-DF2": [0.13, 0.43, 7.5, 8.4, 8.9], "r²SCAN+rVV10": [0.15, 0.45, 7.4, 8.2, 8.8], "optB88-vdW": [0.12, 0.44, 7.5, 8.3, 8.9], "RPBE": [0.59, 0.59, 5.9, 7.0, 7.8], "bonds_at_the_saddle": "Mo–Cl 3.25 Å", "log10_prefactor": 12.1}, {"step": "MoO2Cl2* → MoO2Cl2(g)", "rev-vdW-DF2": [2.97, 2.97, -12.4, -7.0, -3.3], "r²SCAN+rVV10": [3.19, 3.19, -14.7, -8.9, -4.9], "optB88-vdW": [2.95, 2.95, -12.2, -6.9, -3.2], "RPBE": [0.97, 0.97, 8.9, 10.6, 11.7], "log10_prefactor": 19.1}, {"step": "Cl* + Si* → SiCl*", "times": "3/2", "rev-vdW-DF2": [0.14, 0.37, 8.5, 9.2, 9.6], "r²SCAN+rVV10": [0.07, 0.43, 7.8, 8.7, 9.2], "optB88-vdW": [0.07, 0.35, 8.7, 9.4, 9.8], "RPBE": [-0.12, 0.26, 9.6, 10.1, 10.5], "bonds_at_the_saddle": "Si–Cl 2.30 Å", "log10_prefactor": 12.5}, {"step": "SiCl* + Cl* → SiCl2*", "times": "3/2", "rev-vdW-DF2": [-0.01, 0.41, 8.0, 8.8, 9.3], "r²SCAN+rVV10": [0.02, 0.48, 7.3, 8.2, 8.8], "optB88-vdW": [-0.05, 0.39, 8.2, 9.0, 9.5], "RPBE": [0.03, 0.33, 8.8, 9.5, 9.9], "bonds_at_the_saddle": "Cl–Si 2.25 Å", "log10_prefactor": 12.4}, {"step": "SiCl2* + Cl* → SiCl3*", "times": "3/2", "rev-vdW-DF2": [-0.09, 0.25, 10.3, 10.8, 11.1], "r²SCAN+rVV10": [-0.09, 0.33, 9.4, 10.0, 10.5], "optB88-vdW": [-0.14, 0.22, 10.6, 11.0, 11.3], "RPBE": [-0.15, 0.29, 9.8, 10.4, 10.8], "bonds_at_the_saddle": "Si–Cl 3.01 Å", "log10_prefactor": 12.9}, {"step": "SiCl3* + Cl* → SiCl4*", "times": "3/2", "note": "Its top is the highest of several saddles.", "rev-vdW-DF2": [1.21, 1.47, -3.3, -0.5, 1.4], "r²SCAN+rVV10": [1.04, 1.39, -2.5, 0.1, 2.0], "optB88-vdW": [1.14, 1.47, -3.3, -0.5, 1.4], "RPBE": [0.78, 1.41, -2.6, 0.0, 1.9], "bonds_at_the_saddle": "Si–Cl 2.14 Å", "log10_prefactor": 12.4}, {"step": "SiCl4* → SiCl4(g)", "times": "3/2", "rev-vdW-DF2": [0.43, 0.43, 11.7, 12.3, 12.7], "r²SCAN+rVV10": [0.47, 0.47, 11.3, 11.9, 12.4], "optB88-vdW": [0.54, 0.54, 10.6, 11.3, 11.9], "RPBE": [-0.3, 0.0, 13.0, 13.1, 13.1], "log10_prefactor": 16.1}, {"step": "Mo* → Mo(s)", "reaction_energy_eV": {"rev-vdW-DF2": -1.19, "r²SCAN+rVV10": -1.27, "optB88-vdW": -1.19, "RPBE": -1.09}}]}, {"dose": "SiH3N(CH3)2", "sum": "Mo(s) + 7/2 SiH3N(CH3)2(g) → MoSi2(s) + 7/2 CH3NCH2(g) + 7 H2(g) + 3/2 Si*", "steps": [{"step": "SiH3N(CH3)2(g) → SiH3N(CH3)2*", "times": "7/2", "rev-vdW-DF2": [-2.26, 0.0, 5.0, 4.9, 4.9], "r²SCAN+rVV10": [-2.46, 0.0, 5.0, 4.9, 4.9], "optB88-vdW": [-2.1, 0.0, 5.0, 4.9, 4.9], "RPBE": [-1.1, 0.0, 5.0, 4.9, 4.9]}, {"step": "SiH3N(CH3)2* → SiH2N(CH3)2* + H*", "times": "7/2", "rev-vdW-DF2": [0.24, 0.24, 10.7, 11.2, 11.5], "r²SCAN+rVV10": [0.29, 0.29, 10.2, 10.8, 11.2], "optB88-vdW": [0.26, 0.26, 10.5, 11.0, 11.4], "RPBE": [0.28, 0.28, 10.3, 10.9, 11.3], "bonds_at_the_saddle": "Si–H 2.33 Å", "log10_prefactor": 13.3}, {"step": "SiH2N(CH3)2* → SiHN(CH3)2* + H*", "times": "7/2", "rev-vdW-DF2": [0.35, 0.35, 9.4, 10.1, 10.6], "r²SCAN+rVV10": [0.38, 0.38, 9.0, 9.8, 10.3], "optB88-vdW": [0.36, 0.36, 9.2, 10.0, 10.5], "RPBE": [0.46, 0.46, 8.2, 9.1, 9.7], "bonds_at_the_saddle": "Si–H 2.53 Å", "log10_prefactor": 13.1}, {"step": "SiHN(CH3)2* → SiN(CH3)2* + H*", "times": "7/2", "rev-vdW-DF2": [0.27, 0.28, 10.6, 11.1, 11.5], "r²SCAN+rVV10": [0.28, 0.28, 10.5, 11.0, 11.4], "optB88-vdW": [0.44, 0.44, 8.8, 9.6, 10.2], "RPBE": [0.31, 0.31, 10.1, 10.8, 11.2], "bonds_at_the_saddle": "Si–H 2.46 Å", "log10_prefactor": 13.6}, {"step": "SiN(CH3)2* → N(CH3)2* + Si*", "times": "7/2", "rev-vdW-DF2": [-0.09, 0.21, 11.5, 11.9, 12.1], "r²SCAN+rVV10": [-0.09, 0.24, 11.2, 11.6, 11.9], "optB88-vdW": [-0.08, 0.2, 11.6, 12.0, 12.2], "RPBE": [-0.01, 0.14, 12.3, 12.5, 12.7], "bonds_at_the_saddle": "N–Si 2.77 Å", "log10_prefactor": 13.8}, {"step": "N(CH3)2* → CH3NCH2* + H*", "times": "7/2", "rev-vdW-DF2": [0.37, 0.94, 4.1, 5.6, 6.6], "r²SCAN+rVV10": [0.41, 1.01, 3.3, 5.0, 6.1], "optB88-vdW": [0.44, 1.02, 3.2, 4.9, 6.1], "RPBE": [0.55, 1.06, 2.8, 4.6, 5.8], "bonds_at_the_saddle": "C–H 1.56 Å", "log10_prefactor": 13.9}, {"step": "CH3NCH2* → CH3NCH2(g)", "times": "7/2", "rev-vdW-DF2": [1.68, 1.68, 1.1, 4.0, 6.1], "r²SCAN+rVV10": [1.74, 1.74, 0.4, 3.5, 5.6], "optB88-vdW": [1.66, 1.66, 1.2, 4.1, 6.2], "RPBE": [0.68, 0.68, 11.7, 12.8, 13.1], "log10_prefactor": 18.8}, {"step": "3 Mo(s) + Si* → Mo3Si(s)", "times": "1/3", "reaction_energy_eV": {"rev-vdW-DF2": -0.87, "r²SCAN+rVV10": -1.03, "optB88-vdW": -0.8, "RPBE": -0.95}}, {"step": "5/4 Mo3Si(s) + Si* → 3/4 Mo5Si3(s)", "times": "4/15", "reaction_energy_eV": {"rev-vdW-DF2": -0.36, "r²SCAN+rVV10": -0.43, "optB88-vdW": -0.37, "RPBE": -0.46}}, {"step": "1/7 Mo5Si3(s) + Si* → 5/7 MoSi2(s)", "times": "7/5", "reaction_energy_eV": {"rev-vdW-DF2": -0.2, "r²SCAN+rVV10": -0.25, "optB88-vdW": -0.17, "RPBE": -0.26}}, {"step": "2 H* → H2*", "times": "7", "rev-vdW-DF2": [-0.2, 0.04, 13.0, 13.1, 13.1], "r²SCAN+rVV10": [-0.16, 0.1, 13.0, 13.1, 13.1], "optB88-vdW": [-0.27, 0.0, 13.0, 13.1, 13.1], "RPBE": [-0.3, 0.0, 13.0, 13.1, 13.1], "bonds_at_the_saddle": "H–H 1.39 Å", "log10_prefactor": 13.4}, {"step": "H2* → H2(g)", "times": "7", "rev-vdW-DF2": [0.38, 0.38, 11.6, 12.2, 12.5], "r²SCAN+rVV10": [0.45, 0.45, 10.9, 11.5, 12.0], "optB88-vdW": [0.32, 0.32, 12.2, 12.6, 12.9], "RPBE": [0.16, 0.16, 13.0, 13.1, 13.1], "log10_prefactor": 15.5}]}]}, "competing_reactions": {"fastest_steps_of_each_reactant_and_ligand": {"MoOCl4*": [{"step": "MoOCl4* → MoOCl3* + Cl*", "values": "as above"}, {"step": "MoOCl4* → MoCl4* + O*", "rev-vdW-DF2": [-0.13, 0.47, 8.1, 8.9, 9.6], "r²SCAN+rVV10": [-0.05, 0.45, 8.3, 9.1, 9.7], "optB88-vdW": [-0.12, 0.46, 8.2, 9.1, 9.7], "RPBE": [-0.07, 0.45, 8.3, 9.2, 9.7], "bonds_at_the_saddle": "Mo–O 2.76 Å", "log10_prefactor": 13.1}, {"step": "MoOCl4* + Si* → MoOCl3* + SiCl*", "rev-vdW-DF2": [-0.31, 0.64, 6.0, 7.2, 8.1], "r²SCAN+rVV10": [-0.37, 0.73, 5.1, 6.5, 7.4], "optB88-vdW": [-0.32, 0.67, 5.7, 7.0, 7.8], "RPBE": [-0.32, 0.49, 7.6, 8.5, 9.2], "bonds_at_the_saddle": "Mo–Cl 3.46 Å, Cl–Si 2.52 Å", "log10_prefactor": 12.9}, {"step": "MoOCl4* → MoOCl4(g)", "rev-vdW-DF2": [3.48, 3.48, -18.2, -11.9, -7.5], "r²SCAN+rVV10": [3.67, 3.67, -20.2, -13.5, -8.9], "optB88-vdW": [3.5, 3.5, -18.3, -12.0, -7.6], "RPBE": [1.64, 1.64, 1.5, 4.4, 6.4], "log10_prefactor": 18.8}], "SiH3N(CH3)2*": [{"step": "SiH3N(CH3)2* → SiH2N(CH3)2* + H*", "values": "as above"}, {"step": "SiH3N(CH3)2* → N(CH3)2* + SiH3*", "rev-vdW-DF2": [0.44, 1.54, -1.8, 1.0, 2.9], "r²SCAN+rVV10": [0.49, 1.66, -3.1, -0.1, 2.0], "optB88-vdW": [0.46, 1.52, -1.7, 1.1, 3.0], "RPBE": [0.46, 1.6, -2.4, 0.4, 2.5], "bonds_at_the_saddle": "N–Si 3.22 Å", "log10_prefactor": 14.5}, {"step": "SiH3N(CH3)2* → SiH3N(CH3)2(g)", "rev-vdW-DF2": [2.26, 2.26, -4.4, -0.3, 2.5], "r²SCAN+rVV10": [2.46, 2.46, -6.5, -2.0, 1.1], "optB88-vdW": [2.1, 2.1, -2.6, 1.1, 3.8], "RPBE": [1.1, 1.1, 7.9, 9.9, 11.2], "log10_prefactor": 19.6}]}, "the_precursor_alone": {"about": "One dose and purge of the precursor on the clean face at 400 °C, in rev-vdW-DF2's simulation.", "gases_given_off_less_taken_up_per_nm2": {"MoOCl4(g)": -230, "MoOCl3(g)": 220, "Cl2(g)": 97, "MoCl4(g)": 16, "SiCl4(g)": 3.8, "MoO2Cl2(g)": 2.1, "Cl(g)": 0.0054}, "left_on_each_nm2": {"O*": 11, "Cl*": 0.33, "MoO2*": 0.07}, "doubt": "For its gases to leave at 400 °C, the model's crowding has to weaken their binding: Cl2's by at least 1.6 eV. On a real face they may stay, or react in another way.", "one_of_its_routes": "MoOCl4(g) → MoOCl3(g) + 1/2 Cl2(g)", "steps": [{"step": "MoOCl4(g) → MoOCl4*", "values": "as above"}, {"step": "MoOCl4* → MoOCl3* + Cl*", "values": "as above"}, {"step": "MoOCl3* → MoOCl3(g)", "rev-vdW-DF2": [3.24, 3.24, -13.8, -8.0, -3.9], "r²SCAN+rVV10": [3.25, 3.25, -13.9, -8.0, -4.0], "optB88-vdW": [3.18, 3.18, -13.2, -7.4, -3.4], "RPBE": [1.2, 1.2, 8.0, 10.0, 11.4], "log10_prefactor": 20.5}, {"step": "2 Cl* → Cl2(g)", "times": "1/2", "note": "No minimum was found for Cl2*, whose pieces stand for it.", "rev-vdW-DF2": [3.86, 3.86, -25.1, -18.1, -13.2], "r²SCAN+rVV10": [4.08, 4.08, -27.5, -20.1, -14.9], "optB88-vdW": [3.89, 3.89, -25.5, -18.4, -13.5], "RPBE": [3.16, 3.16, -17.6, -11.9, -7.9], "log10_prefactor": 15.8}]}, "by_thermodynamics": {"about": "Each reactant's most favourable overall reaction by itself or with the film, whatever its rate, among the calculated solids and this network's gases, by rev-vdW-DF2's free energy at 300 °C.", "MoOCl4": {"reaction": "1/2 Mo3Si(s) + MoOCl4(g) → 2 MoCl2(s) + 1/2 SiO2(s) + 1/2 Mo(s)", "electronic energy, and free energy at 200, 300 and 400 °C with each gas at 1 bar, in eV": {"rev-vdW-DF2": [-3.54, -2.34, -2.11, -1.88], "r²SCAN+rVV10": [-4.07, -2.88, -2.65, -2.42], "optB88-vdW": [-3.91, -2.71, -2.48, -2.25], "RPBE": [-2.03, -0.84, -0.61, -0.38]}, "agreement": "The functionals agree on the sign at 300 °C, where they differ by up to 2.04 eV, or 104% of its mean size."}, "SiH3N(CH3)2": {"reaction": "53/16 Mo3Si(s) + SiH3N(CH3)2(g) → 19/16 Mo5Si3(s) + 1/4 Si3N4(s) + 2 Mo2C(s) + 9/2 H2(g)", "electronic energy, and free energy at 200, 300 and 400 °C with each gas at 1 bar, in eV": {"rev-vdW-DF2": [-1.66, -4.09, -4.44, -4.81], "r²SCAN+rVV10": [-1.33, -3.76, -4.12, -4.48], "optB88-vdW": [-1.66, -4.09, -4.44, -4.81], "RPBE": [-0.62, -3.06, -3.41, -3.78]}, "agreement": "The functionals agree on the sign at 300 °C, where they differ by up to 1.03 eV, or 25% of its mean size."}}, "decomposition_in_the_gas": {"method": "Single points in Gaussian bases in our DFT code, on PBE0-D3(BJ) structures, for the single steps that a search with the learned potential OrbMol-v2 found likeliest. Saddles have transition-state theory's rates, and bonds that break without one a ceiling, from rejoining at every collision. The rates are for 10 Pa of the vapour in 100 Pa of N2, and are forward ones alone, so less is lost where the products rejoin. Surfaces, chains and routes of several steps aren't counted, and can be far faster. Against 5 measured rates of silanes' and aluminium alkyls' eliminations at high pressure, the rates were off by a mean factor of 18.1 in ωB97M-V, 19.8 in PBE0-D3(BJ) and 86.0 in r²SCAN-D4. As free-energy barriers, in ωB97M-V, 8 differences between them of over 0.2 eV (0.68 on average) were 29% off, and 100% had the right sign. So ωB97M-V missed our pass mark (tenfold, with differences under 50% off and 85% right in sign). No transition metal's rate was checked, nor the slowing at low pressure. These rates aren't in the simulation.", "MoOCl4": {"fastest_at_400_°C": "MoOCl4 → MoOCl3 + Cl", "log10 of a ceiling on the calculated channels' forward rate per second at 200, 300 and 400 °C": {"ωB97M-V": [-3.8, -0.9, 1.0], "PBE0-D3(BJ)": [-5.6, -2.3, -0.1], "r²SCAN-D4": [-8.2, -4.3, -1.8], "ωB97M(2)": [-5.7, -2.4, -0.2], "CCSD(T)": [-4.7, -1.6, 0.4]}}, "SiH3N(CH3)2": {"fastest_at_400_°C": "SiH3N(CH3)2 → SiHN(CH3)2 + H2", "log10 of the calculated channels' forward rate per second at 200, 300 and 400 °C": {"ωB97M-V": [-14.8, -9.8, -6.3], "PBE0-D3(BJ)": [-13.4, -8.7, -5.3], "r²SCAN-D4": [-12.9, -8.3, -4.9], "ωB97M(2)": [-15.8, -10.6, -7.0], "CCSD(T)": [-15.0, -10.0, -6.5]}}}}, "simulated_growth": {"about": "Simulated every 25 °C. Growth is the metal's atoms a nm² in the last cycle, and counts from 0.15. It's unlimited, as in chemical vapour deposition, if it's over 30 or if a dose of the precursor by itself still deposits over a quarter as much after 200 to 1,900 s of it, on the shared steps, which lack any traps or routes that this cycle's add. That deposit may then still be changing, by tenfold or more. What one reactant deposits otherwise is named at about that share, and etching is a net loss of the metal. Such rates assume an endless supply of gas. Self-limited growth needn't be saturated, since the cycle may clear the residues that stop a reactant by itself. A window is where growth is self-limited, the metal's share of the deposit is within 9 at.% of the film's, the precursor doesn't go on depositing with its residues, and no foreign solid is named. One is named only if it's favoured at the end of every dose (in unlimited growth, of the precursor's), among the elements and the incomplete set of compounds, nearly all binary, that were calculated. The face also has to hold over one atom a nm² of each of its foreign elements, even if only in whole ligands, so a solid may be favoured within a window too. Of several, the one that gains most for each of its atoms is named, though another may be more stable. Where the cycles swing, and no solid passes that test in all of them, one that passes it in over half of them is named. All four functionals put every checked deposition from a halide, a carbonyl or RuO4 too far uphill, by about half of its enthalpy's mean size, so a lack of growth, or etching, may be false even where they agree.", "doubt": "MoCl4 or MoOCl3 or SiO leaves as fast as its vapour pressure in the model allows at 550 to 650 °C in rev-vdW-DF2; 50 and 550 to 650 °C in optB88-vdW; 425 to 500 °C in RPBE. That rate is an upper bound, and the pressure can be several powers of ten off, so any etching, onset or end of growth there is unsure. At 100 to 200 °C in RPBE the cycles don't settle, but swing, and their mean is given. Such swings need the model's uniform layer, and may not be real. Up to 400 °C the film is etched as MoOCl3 in only some functionals (125 to 400 °C in RPBE), so that may be their error. In rev-vdW-DF2 at 50 to 125 and 200 to 400 °C a dose converts or removes nearly all of the main solid in the one layer within reach, so with a deeper reach it might go on. Near or below the simulated amounts of O*, DFT's layers rebuild the face or react, so their saturation is unsure, and a real face may go on reacting.", "rev-vdW-DF2": {"outcomes": {"50 to 125 °C": "no growth of Mo3Si, with solid C favoured; a dose converts or removes nearly all of the main solid within reach, so the amounts may depend on that assumed depth", "150 to 175 °C": "no growth of Mo3Si, with solid C favoured", "200 to 250 °C": "no growth of Mo3Si, with solid C favoured; a dose converts or removes nearly all of the main solid within reach, so the amounts may depend on that assumed depth", "275 to 450 °C": "self-limited growth, off the film's composition, with solid C favoured; a dose converts or removes nearly all of the main solid within reach, so the amounts may depend on that assumed depth", "475 °C": "etching, with solid C favoured; a dose converts or removes nearly all of the main solid within reach, so the amounts may depend on that assumed depth", "500 to 650 °C": "etching; a dose converts or removes nearly all of the main solid within reach, so the amounts may depend on that assumed depth"}, "°C": [100, 150, 200, 250, 300, 350, 400], "Mo in a cycle": [0, 0, 0, 0.13, 0.78, 2.2, 5.4], "Si in a cycle": [0, 0.2, 0.0064, 0.26, 1.6, 4.4, 11], "Mo from the precursor alone": [0, 0, 0, 0, 0, 0, 0], "still_changing_in_the_last_cycle": "450 °C", "where_the_layer_swings_from_cycle_to_cycle_so_that_the_last_ones'_mean_is_given": "225 and 300 to 325 °C", "at_250_°C_where_the_cycles_give_no_growth": {"left_on_each_nm2": {"Si*": 16, "C2*": 5.9, "O*": 1.9, "SiO*": 0.071}, "most_limiting_step": "MoCl* → Mo* + Cl*, in the dose and purge of MoOCl4. Its barrier on the bare face is 0.98 eV. Made ten times faster both ways, it raises the growth a few cycles later from 0.13 to 0.79, the most of 33 tried that pile up no residue. Over the last 20 of 200 more cycles the mean growth is 0.79 with that haste, and 0.13 without. It makes a bare adatom, which real growth may not need."}}, "r²SCAN+rVV10": {"outcomes": {"50 to 175 °C": "no growth of Mo3Si, with solid SiO2 favoured", "200 to 300 °C": "no growth of Mo3Si, with solid C favoured", "325 °C": "no growth of Mo3Si, with solid SiO2 favoured; a dose converts or removes nearly all of the main solid within reach, so the amounts may depend on that assumed depth", "350 °C": "no growth of Mo3Si; a dose converts or removes nearly all of the main solid within reach, so the amounts may depend on that assumed depth", "375 to 450 °C": "self-limited growth, off the film's composition; a dose converts or removes nearly all of the main solid within reach, so the amounts may depend on that assumed depth", "475 to 550 °C": "self-limited growth, off the film's composition, with solid C favoured; a dose converts or removes nearly all of the main solid within reach, so the amounts may depend on that assumed depth", "575 to 650 °C": "etching; a dose converts or removes nearly all of the main solid within reach, so the amounts may depend on that assumed depth"}, "°C": [100, 150, 200, 250, 300, 350, 400], "Mo in a cycle": [0, 0, 0, 0, 0, 0.096, 0.75], "Si in a cycle": [0, 0, 0, 0, 0, 0.19, 1.5], "Mo from the precursor alone": [0, 0, 0, 0, 0, 0, 0], "where_the_layer_swings_from_cycle_to_cycle_so_that_the_last_ones'_mean_is_given": "350 and 475 to 525 °C", "at_350_°C_where_the_cycles_give_no_growth": {"left_on_each_nm2": {"O*": 13, "Si*": 11, "SiO*": 2.0, "C2*": 0.087}}}, "optB88-vdW": {"outcomes": {"50 to 125 °C": "no growth of Mo3Si, with solid C favoured; a dose converts or removes nearly all of the main solid within reach, so the amounts may depend on that assumed depth", "150 to 175 °C": "no growth of Mo3Si, with solid C favoured", "200 °C": "no growth of Mo3Si, with solid SiO2 favoured; a dose converts or removes nearly all of the main solid within reach, so the amounts may depend on that assumed depth", "225 to 250 °C": "no growth of Mo3Si, with solid C favoured; a dose converts or removes nearly all of the main solid within reach, so the amounts may depend on that assumed depth", "275 to 400 °C": "self-limited growth, off the film's composition, with solid C favoured; a dose converts or removes nearly all of the main solid within reach, so the amounts may depend on that assumed depth", "425 to 475 °C": "etching, with solid C favoured; a dose converts or removes nearly all of the main solid within reach, so the amounts may depend on that assumed depth", "500 to 650 °C": "etching; a dose converts or removes nearly all of the main solid within reach, so the amounts may depend on that assumed depth"}, "°C": [100, 150, 200, 250, 300, 350, 400], "Mo in a cycle": [0, 0, 0, 0.084, 0.6, 2.3, 3.4], "Si in a cycle": [0, 0, 0, 0.17, 1.2, 4.5, 6.7], "Mo from the precursor alone": [0, 0, 0, 0, 0, 0, 0], "still_changing_in_the_last_cycle": "50 °C", "where_the_layer_swings_from_cycle_to_cycle_so_that_the_last_ones'_mean_is_given": "250, 300 and 425 °C", "at_250_°C_where_the_cycles_give_no_growth": {"left_on_each_nm2": {"Si*": 15, "O*": 5.2, "C2*": 3.6, "N*": 0.18}}}, "RPBE": {"outcomes": {"50 °C": "no growth of Mo3Si, with solid SiO2 favoured", "75 to 100 °C": "no growth of Mo3Si, with solid SiO2 favoured; a dose converts or removes nearly all of the main solid within reach, so the amounts may depend on that assumed depth", "125 to 650 °C": "etching; a dose converts or removes nearly all of the main solid within reach, so the amounts may depend on that assumed depth"}, "°C": [100, 150, 200, 250, 300, 350, 400], "Mo in a cycle": [-0.12, -2.5, -4.0, -11, -11, -11, -11], "Si in a cycle": [0.19, 0.89, 1.4, -3.8, -3.8, -3.8, -3.8], "Mo from the precursor alone": [-0.0055, 0, "etches all within reach", "etches all within reach", "etches all within reach", "etches all within reach", "etches all within reach"], "still_changing_in_the_last_cycle": "75 °C", "where_the_layer_swings_from_cycle_to_cycle_so_that_the_last_ones'_mean_is_given": "100 to 225 °C", "at_100_°C_where_the_cycles_give_no_growth": {"left_on_each_nm2": {"O*": 10, "SiO*": 3.0, "SiClN(CH3)2*": 1.3, "Si*": 0.21}}}, "rev-vdW-DF2, if every adsorbate crowds every other": {"50 °C": "no growth of Mo3Si, with solid MoCl2 favoured", "75 to 225 °C": "no growth of Mo3Si, with solid SiO2 favoured", "250 to 300 °C": "etching, with solid SiO2 favoured; a dose converts or removes nearly all of the main solid within reach, so the amounts may depend on that assumed depth", "325 to 350 °C": "no growth of Mo3Si, with solid SiO2 favoured; a dose converts or removes nearly all of the main solid within reach, so the amounts may depend on that assumed depth", "375 to 400 °C": "etching, with solid SiO2 favoured; a dose converts or removes nearly all of the main solid within reach, so the amounts may depend on that assumed depth", "425 °C": "etching, with solid SiO2 favoured", "450 to 650 °C": "etching; a dose converts or removes nearly all of the main solid within reach, so the amounts may depend on that assumed depth"}, "rev-vdW-DF2, if a metal atom can join or leave the film with one halogen, as at a kink": {"50 °C": "no growth of Mo3Si, with solid C favoured; a dose converts or removes nearly all of the main solid within reach, so the amounts may depend on that assumed depth", "75 °C": "etching, with solid C favoured; a dose converts or removes nearly all of the main solid within reach, so the amounts may depend on that assumed depth", "100 to 200 °C": "no growth of Mo3Si, with solid C favoured", "225 to 325 °C": "no growth of Mo3Si, with solid SiO2 favoured", "350 °C": "no growth of Mo3Si, with solid SiO2 favoured; a dose converts or removes nearly all of the main solid within reach, so the amounts may depend on that assumed depth", "375 to 425 °C": "self-limited growth, off the film's composition, with solid C favoured; a dose converts or removes nearly all of the main solid within reach, so the amounts may depend on that assumed depth", "450 to 475 °C": "etching, with solid C favoured; a dose converts or removes nearly all of the main solid within reach, so the amounts may depend on that assumed depth", "500 to 650 °C": "etching; a dose converts or removes nearly all of the main solid within reach, so the amounts may depend on that assumed depth"}}, "one_simulated_cycle": {"about": "Cycle 100 of rev-vdW-DF2's simulation at 350 °C, on each nm². Only the largest amounts are given.", "doses": [{"dose": "MoOCl4", "gases_given_off_less_taken_up": {"MoOCl4(g)": -82, "MoOCl3(g)": 62, "SiCl4(g)": 15, "SiCl2(g)": 11, "MoO2Cl2(g)": 9.9, "MoCl4(g)": 7.8, "Cl2(g)": 4.9}, "left_after_its_purge": {"C2*": 6.0, "O*": 2.1, "Cl*": 0.058}, "change_in_solids": {"Mo(s)": 7.2, "MoSi2(s)": -5.0}}, {"dose": "SiH3N(CH3)2", "gases_given_off_less_taken_up": {"H2(g)": 62, "SiH3N(CH3)2(g)": -30, "CH3NCH2(g)": 29, "HCN(g)": 1.0, "C2H2(g)": 0.54, "SiCl2(g)": 0.029, "C2H4(g)": 0.014}, "left_after_its_purge": {"Si*": 16, "C2*": 5.9, "O*": 1.9, "SiO*": 0.15}, "change_in_solids": {"MoSi2(s)": 7.2, "Mo(s)": -7.2}}], "atoms_still_piling_up_in_each_cycle": {"O": 0.069}}, "simulated_window_up_to_400_°C": {"rev-vdW-DF2": "none", "r²SCAN+rVV10": "none", "optB88-vdW": "none", "RPBE": "none", "agreement": "No functional has one.", "rev-vdW-DF2, if every adsorbate crowds every other": "none", "rev-vdW-DF2, if a metal atom can join or leave the film with one halogen, as at a kink": "none", "self-limited growth, without the window's other conditions": {"rev-vdW-DF2": "275 to 400 °C", "r²SCAN+rVV10": "375 to 400 °C", "optB88-vdW": "275 to 400 °C", "RPBE": "none"}}}